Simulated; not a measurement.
{"formula": "Ca2Cu9Zn3", "space_group": "C222", "property": "vacancy", "of": {"defect": "Cu vacancy", "site": ["Cu", "8l", 0.2475, 0.0595, 0.752], "charge": 0}, "method": {"name": "r²SCAN supercell, relaxed in a fixed cell", "program": "dft", "known_error": "In 25 pure metals the vacancy's energy was 0.3 eV from the measured one on average and up to 1.1 eV off; no alloy or metallic compound was checked, and of magnetic compounds only two oxides, whose O vacancies were 0.3 and 0.9 eV too high."}, "notes": ["It is in a supercell of 56 atoms that repeats every 9.9 Å.", "In the compound the chemical potential of Cu is at most its element's, and wherever it is lower, the vacancy costs less by as much.", "An element's sites are numbered in the order in which the structure lists them."], "values": {"formation_energy_with_its_atom_put_in_its_element_eV": 0.49, "the_same_with_no_atom_moved_eV": 0.68, "element_as": "fcc Cu (space group Fm-3m)", "change_of_net_moment_muB": 0.0}, "structure": {"cell": {"a": 4.934, "b": 9.037, "c": 9.05}, "sites": [["Ca", "4k", 0.25, 0.25, 0.2487], ["Cu", "2a", 0, 0, 0], ["Cu", "4k", 0.25, 0.25, 0.5597], ["Cu", "4k", 0.25, 0.25, 0.9415], ["Cu", "8l", 0.2475, 0.0595, 0.752], ["Zn", "2b", 0, 0.5, 0], ["Zn", "2c", 0.5, 0, 0.5], ["Zn", "2d", 0, 0, 0.5]], "relaxed_in": "r²SCAN", "starting_structure": "a guess, made by putting other elements into another crystal's structure, and relaxing or resizing it with learned potentials"}, "ground_state": {"method": "r²SCAN", "program": "dft", "energy_above_hull_meV_per_atom": 51, "magnetic_order": "none"}, "notes_on_the_results": {"notes": ["Of the sites that DFT relaxed, the cheapest is Cu4.", "Relaxing moves the nearest atoms: 5 Cu by between 0.06 Å inwards and 0.17 Å outwards; 3 Zn by 0.05 Å outwards; 1 Ca by 0.35 Å inwards.", "A learned potential (PET-OMat) gave DFT its first guesses, and found no other low minimum by pushing the atoms around this vacancy. From the undistorted crystal, DFT reached the same energy. Also relaxed: Cu3, 0.01 eV higher (its largest move is Ca's 0.40 Å); Cu2, 0.02 eV higher (its largest move is Ca's 0.28 Å); Cu1, 1.04 eV higher (its largest move is Zn's 0.11 Å). Part of that comparison is only on the relaxation's coarser k-points."]}, "run_times": {"this_property": ["The learned potential PET-OMat, relaxations of a supercell with a vacancy (55 atoms, 4 defect positions): 39 s on 16 vCPUs (Intel Xeon).", "r²SCAN relaxation in a fixed cell, 7 runs (3×3×3 k-mesh): from 39 s (55 atoms, 5 steps) to 2.9 min (56 atoms, 4 steps) on 16 vCPUs, summing to 8.9 min.", "r²SCAN single point, 20 runs: from 60 s (55 atoms, 3×3×3 k-mesh) to 15 min (55 atoms, 192 k-points) on 16 vCPUs, summing to 75 min.", "r²SCAN single point (14 atoms, 108 k-points): 48 s on 4 vCPUs (Intel Xeon).", "Together these used 23 vCPU-hours.", "Its runs, timed or not, include those on the perfect crystal, but not any shared ones behind its element's energy."]}}